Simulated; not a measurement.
{"step": "TiCl4* + H* → TiCl3* + HCl*", "face": "Al₃Ti(110)", "about": "Part of a network of reactions for the thermal atomic layer deposition of Al3Ti on itself. The slab was cut from the crystal at rev-vdW-DF2's lattice (a = 3.833, c = 8.610 Å), and is 8.1 Å thick, with its lowest 57% of atoms held and Al outermost. In rev-vdW-DF2 it had the lowest surface energy of 23 endings of 9 low-index faces that aren't polar, each in its smallest cell, at chemical potentials midway between those of the film's equilibria with its two neighbouring solids. In rev-vdW-DF2's tests of this slab with Cl, CO and an adatom, a finer k-mesh than the energies' moved an energy of adsorption by up to 0.03 eV (1.9%), a wider cell (where the site was the same) by 0.007 eV (0.5%), and more held layers by 0.07 eV (4.5%), where the percentages are of those energies' mean size.", "method": "Plane-wave PAW DFT in our DFT code. rev-vdW-DF2 made the structures and vibrations, from starts that learned potentials proposed, and r²SCAN+rVV10, optB88-vdW and RPBE are single points on those structures. optB88-vdW is close kin to rev-vdW-DF2, so their agreement shows little, and RPBE has no dispersion, so it binds large fragments too weakly. A star marks what is adsorbed. Each fragment is alone in its cell on a clean face, where a film that grows is crowded and rough. Energies are electronic, with no zero-point energy unless they say so. The slab is Al66Ti18, with its lowest 48 atoms held, in a cell of 1.40 nm² by 25 Å, with a dipole correction. Its k-mesh is 2×2 shifted for structures and 3×3 shifted for energies, which are extrapolated from a Gaussian smearing of 0.2 eV. Each energy had a search for lower electronic states. rev-vdW-DF2's also tested for a magnet, and the other methods have spin only where it found one. Wavenumbers are with the slab held still, so by the reduced mass the stretch of a bond to one of its atoms is too low, by up to about half where that atom is much the lighter. Reactants and products are each at their lowest found, and apart, from runs that aren't among those timed here. For a metal complex that any cycle doses, a whole silane, H2, O2, O3 and N2O, that is only among the forms in which it lands from the gas. Atoms count as bonded within 1.22 times the sum of their covalent radii plus 0.1 Å, and hollows of different stacking aren't told apart.", "search": "The learned potential PET-MAD began 18 scans and 40 guesses with the bonds half made, and refined the lowest, which it also tried at 24 other places. Another learned potential climbed from 32 copies of the lowest tops. DFT tried 1 of the lowest paths, and a lower one may exist. Moves between sites and conformers are taken to be faster than the step. One calculator jumped between all these structures, which is the likely cause of any warning on its trajectory's energy.", "known_errors": ["Against 15 barriers of small molecules on Ru, Rh, Ir and NiAl, derived from measurements (three are those of functionals that match molecular beams, one of them RPBE), the mean absolute error was 0.41 eV (46% of the mean size) in rev-vdW-DF2, 0.50 (55%) in r²SCAN+rVV10, 0.35 (39%) in optB88-vdW and 0.16 (18%) in RPBE. On average rev-vdW-DF2 put the 7 from the gas 0.56 eV (77%) too low, the 5 splittings on the surface 0.29 eV (31%) too low and the 3 recombinations 0.28 eV (22%) too high. In rev-vdW-DF2, 29 differences between them of over 0.2 eV (0.87 on average) were 58% off, and 86% had the right sign. So rev-vdW-DF2 missed our pass mark (0.2 eV and 25%, with differences under 50% off and 85% right in sign). RPBE met it. Trends between faces are barely tested. No measured case had a halogen, a precursor or a large ligand, or was on Mo or a silicide.", "In all 26 whole reactions that were checked against tabulated enthalpies (of metal halides, carbonyls and RuO₄), all four methods put the way from the gaseous precursor to the film too far uphill, by a mean 1.6 to 1.9 eV a molecule (47% to 57% of the mean size). Their spread doesn't show this error, and how it's shared among the steps is unknown.", "A random 162 steps were searched again on PET-MAD alone, about three times as hard and from another seed. In rev-vdW-DF2 its top was over 0.1 eV lower (about 14% of a typical barrier) in 24, and that much higher in 11. Only 10 of the lower ones were converged saddles that lead to the products, and those were at most 0.5 eV lower.", "As a test of the program alone, VASP made r²SCAN+rVV10 single points on the same structures for 1099 steps of smaller fragments without spin. Its barriers differed from our DFT code's by a mean 0.004 eV (0.6% of their mean size), and by at most 0.03."], "outcome": "The top is a saddle that was converged on DFT's forces, with a negative curvature along its mode. DFT relaxations from its two sides gave the structures before and after it. Those could stop at 0.05 eV/Å, so either may be a shelf and no true minimum.", "top_above_the_reactants_eV": {"rev-vdW-DF2": 1.89, "r²SCAN+rVV10": 1.83, "optB88-vdW": 1.92, "RPBE": 1.62, "range": "0.30 eV, 17% of their mean size (0.09 eV without RPBE)"}, "reaction_energy_eV": {"rev-vdW-DF2": 1.73, "r²SCAN+rVV10": 1.73, "optB88-vdW": 1.76, "RPBE": 1.32, "range": "0.44 eV, 27% of their mean size (0.03 eV without RPBE)", "signs": "agree"}, "rates": {"about": "By transition-state theory, at kT/h over the highest in free energy of the top and the two sides, with no tunnelling, diffusion or count of equivalent paths. Where two fragments meet, a constant is per site, and is to be multiplied by both coverages. The adsorbate's atoms vibrate harmonically on a rigid slab, with imaginary modes and those under 50 cm⁻¹ raised to that, which understates the entropy of what is loosely bound.", "°C": [200, 300, 400], "forward": {"rev-vdW-DF2_zero_point_change_to_the_top_eV": -0.04, "rev-vdW-DF2_prefactor_over_the_top_at_300_°C_per_s": "5.1e+13", "log10_rate_constant_per_s": {"rev-vdW-DF2": [-6.1, -2.6, -0.1], "r²SCAN+rVV10": [-5.5, -2.1, 0.4], "optB88-vdW": [-6.4, -2.8, -0.3], "RPBE": [-3.3, -0.2, 1.9], "range": [3.1, 2.6, 2.2], "range_without_RPBE": [0.9, 0.7, 0.7]}}, "backward": {"rev-vdW-DF2_zero_point_change_to_the_top_eV": -0.01, "rev-vdW-DF2_prefactor_over_the_top_at_300_°C_per_s": "1.7e+11", "log10_rate_constant_per_s": {"rev-vdW-DF2": [9.7, 9.9, 10.1], "r²SCAN+rVV10": [10.3, 10.5, 10.5], "optB88-vdW": [9.7, 10.0, 10.1], "RPBE": [8.2, 8.7, 9.1], "range": [2.1, 1.8, 1.4], "range_without_RPBE": [0.6, 0.6, 0.4]}}}, "in_rev-vdW-DF2": {"apart": {"TiCl4*": "Ti to 4 Al and 1 Ti; Cl to 1 Al (×4)", "H*": "H to 2 Al and 1 Ti", "TiCl3*": "Ti to 4 Al and 1 Ti; Cl to 1 Al (×3)", "HCl*": "no bond to the slab"}, "along_the_path": {"before": {"eV_against_the_top_on_the_structures_mesh": -1.93, "parting_Ti1–Cl5_Å": 2.46, "forming_Cl5–H6_Å": 2.77, "bonded": "Ti to 4 Al and 1 Ti; Cl to 1 Al (×4); H to 2 Al and 1 Ti"}, "top": {"eV_against_the_top_on_the_structures_mesh": 0.0, "parting_Ti1–Cl5_Å": 2.94, "forming_Cl5–H6_Å": 1.36, "bonded": "Ti to 4 Al and 1 Ti; Cl to 1 Al (×3)"}, "after": {"eV_against_the_top_on_the_structures_mesh": -0.09, "parting_Ti1–Cl5_Å": 4.26, "forming_Cl5–H6_Å": 1.31, "bonded": "Ti to 4 Al and 1 Ti; Cl to 1 Al (×3)"}}, "at_the_top": {"bonds_to_the_slab_Å": {"Ti1–Ti(s)": [2.76], "Ti1–Al(s)": [2.96, 2.99, 3.0, 3.0], "Cl2–Al(s)": [2.37], "Cl3–Al(s)": [2.34], "Cl4–Al(s)": [2.36]}, "own_bonds_Å": {"Ti1–Cl2": 2.41, "Ti1–Cl3": 2.45, "Ti1–Cl4": 2.44, "Ti1–Cl5": 2.94, "Cl5–H6": 1.36}, "bader_charge_e": -1.23, "bader_charges_e": {"Ti1": 1.21, "Cl2": -0.76, "Cl3": -0.77, "Cl4": -0.76, "Cl5": -0.36, "H6": 0.21}, "work_function_eV": {"clean": 4.3, "with_it": 4.56}, "d_band_centre_of_the_bonded_atoms_when_clean_eV": 1.23, "moment_of_the_cell_μB": 0.55, "largest_move_of_a_slab_atom_Å": 0.11, "wavenumbers_cm-1": "43i 34 59 63 85 121 130 139 150 164 185 189 251 269 271 313 408 1910", "structure_Å": "Ti1 0.00 0.00 1.55; Cl2 -1.61 1.61 2.33; Cl3 1.49 -1.75 2.40; Cl4 1.69 1.56 2.37; Cl5 -1.83 -1.62 3.18; H6 -2.47 -2.06 2.07; Ti(s) 0.08 0.01 -1.21; Al(s) -1.29 -2.16 -0.07; Al(s) 1.48 2.15 0.10; Al(s) 1.47 -2.17 0.10; Al(s) -1.31 2.18 0.05"}}, "doubts": ["Some of these results are doubtful; see the notes after them."], "notes_on_the_results": {"doubts": ["TiCl3* has a moment in r²SCAN+rVV10 that differs from rev-vdW-DF2's by over 2 μB, so that energy may include the slab's own magnetism.", "The top has a moment in r²SCAN+rVV10 that differs from rev-vdW-DF2's by over 2 μB, so that energy may include the slab's own magnetism."]}, "run_times": ["a search for a fragment's poses with the learned potential PET-MAD (89 atoms): 658 s on 16 vCPUs (AMD EPYC).", "a search for a step's saddles with the learned potential PET-MAD (90 atoms): 1,373 s on 16 vCPUs (AMD EPYC).", "rev-vdW-DF2 search for a saddle and its ends in our DFT code, with the learned potential PET-MAD choosing the steps (90 atoms): 462 s on 16 vCPUs (AMD EPYC).", "rev-vdW-DF2 relaxation of a slab in our DFT code (84 atoms): 22 s on 16 vCPUs (AMD EPYC).", "rev-vdW-DF2 single point on a slab in our DFT code, with a search for lower electronic states, 3 runs (84 to 90 atoms): 16 to 228 s each on 16 vCPUs (AMD EPYC).", "r²SCAN+rVV10 single point on a slab in our DFT code, with a search for lower electronic states, 2 runs (84 to 90 atoms): 87 to 944 s each on 16 vCPUs (AMD EPYC).", "optB88-vdW single point on a slab in our DFT code, with a search for lower electronic states, 2 runs (84 to 90 atoms): 23 to 479 s each on 16 vCPUs (AMD EPYC, Intel Xeon).", "RPBE single point on a slab in our DFT code, with a search for lower electronic states, 2 runs (84 to 90 atoms): 21 to 600 s each on 16 vCPUs (AMD EPYC, Intel Xeon).", "searches for saddles and their ends with a learned potential, and not DFT (90 atoms): 48 s on one shared H100.", "rev-vdW-DF2 force constants of an adsorbate by finite differences in our DFT code (90 atoms): 532 s on 16 vCPUs (AMD EPYC)."]}